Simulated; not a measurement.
{"formula": "Ag5Sn", "space_group": "C2", "property": "Bader charges", "method": {"name": "r²SCAN, with Bader's analysis of the density", "program": "our DFT code", "known_error": "In our tests on over 100 crystals, our DFT code's and VASP's mean charges of an element differed by 0.01 e in the median, and by about 0.3 e at most, in perchlorates, where our DFT code's match a calculation with all the electrons."}, "notes": ["A Bader charge is not an oxidation state: in a salt it's usually smaller, and in an alloy it also counts how the atoms share the space.", "Our own script averages the atoms' charges, and gives any maximum of the density on a bond between two like atoms of a non-metal or metalloid to those atoms.", "Electrons between the atoms, as in an electride, count as an atom's unless the density has a maximum there.", "The values leave out spin–orbit coupling.", "The remaining notes are on the crystal's structure and ground state.", "r²SCAN puts grey tin, the reference for Sn, about 0.1 eV per atom too far below white tin, the metal (against the real difference in Mehl et al., arXiv:2010.07168). So a metal's formation energy can be about 0.1 eV too high for each Sn atom, as our fit to measured intermetallics also finds, with a wide scatter. That changes its energy above the hull only where elemental Sn is a competing phase."], "structure": {"cell": {"a": 8.908, "b": 5.112, "c": 5.653, "beta": 121.75}, "sites": [["Ag", "2a", 0, 0, 0], ["Ag", "4c", 0.1654, 0.5034, 1.0002], ["Ag", "4c", 0.1664, 0.6673, 0.4993], ["Sn", "2b", 0, 0.167, 0.5]], "relaxed_in": "r²SCAN", "starting_structure": "a calculated one from the Alexandria database"}, "values": {"mean_charges_e": {"Ag": -0.06, "Sn": 0.31}, "mean_basin_volumes_Å3": {"Ag": 17.9, "Sn": 20.0}}, "ground_state": {"method": "r²SCAN", "program": "our DFT code", "energy_above_hull_meV_per_atom": 15, "magnetic_order": "none"}, "notes_on_the_results": {"notes": ["The remaining notes are on the crystal's structure and ground state.", "The crystal's structure is within 0.1 Å of space group R32."]}, "run_times": {"this_property": ["Our DFT code, r²SCAN single point with Bader charges (6 atoms, 864 k-points): 35 s on 4 vCPUs (AMD EPYC)."]}}